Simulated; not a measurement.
{"formula": "Zn3As2", "space_group": "P4_2/nmc", "property": "relaxed structure and ground state", "method": {"name": "BLYP", "program": "dft", "in_general": "The crystal is relaxed with density functional theory in a plane-wave PAW code, using BLYP, a GGA functional, with spin. DFT starts from a learned potential's guess (PET-MAD or PET-OMat) where that lies near the starting structure, and from the starting structure too where the guess goes far. A few collinear magnetic orders are tried wherever a moment survives, and the relaxation keeps the starting symmetry unless such an order lowers it. All this is at 0 K, for perfectly ordered crystals, without zero-point energy, spin–orbit coupling, a Hubbard U or long-range dispersion forces."}, "structure": {"origin_choice": 2, "cell": {"a": 8.654, "c": 12.328}, "sites": [["Zn", "8g", 0.25, 0.0424, 0.142], ["Zn", "8g", 0.25, 0.5031, 0.4103], ["Zn", "8g", 0.25, 0.5418, 0.8491], ["As", "4c", 0.75, 0.25, 0.01], ["As", "4d", 0.25, 0.25, 0.5019], ["As", "8f", 0.0062, 0.9938, 0.25]], "relaxed_in": "BLYP", "starting_structure": "a calculated one from the Materials Project", "before_relaxation": {"space_group": "P4_2/nmc", "origin_choice": 2, "cell": {"a": 8.327, "c": 11.736}, "sites": [["Zn", "8g", 0.25, 0.0304, 0.1362], ["Zn", "8g", 0.25, 0.5032, 0.3962], ["Zn", "8g", 0.25, 0.528, 0.8601], ["As", "4c", 0.75, 0.25, 0.0033], ["As", "4d", 0.25, 0.25, 0.4963], ["As", "8f", 0.0023, 0.9977, 0.25]]}}, "values": {"volume_Å3_per_atom": 23.08, "density_g_per_cm3": 4.98, "formation_energy_eV_per_atom": -0.196, "band_gap_eV": 0.0, "magnetic_order": "none"}, "notes_on_the_results": {"notes": ["Relaxed Zn₃As₂: space group P4_2/nmc, 40 atoms in the primitive cell, 23.08 Å³ per atom, 4.98 g/cm³", "Neighbours: Zn1 has 4 As (1 at 2.49, 2 at 2.53 and 1 at 3.15 Å) [ZnAs₄ tetrahedron, uneven bonds, angles 100 to 119°]. Zn2 has 4 As (2 at 2.46 and 2 at 2.89 Å, the nearest two 123° apart) [ZnAs₄ tetrahedron, uneven bonds, angles 94 to 123°]. Zn3 has 4 As (1 at 2.50, 2 at 2.57 and 1 at 3.15 Å) [ZnAs₄ tetrahedron, uneven bonds, angles 99 to 120°]. As1 has 6 Zn (2 at 2.46, 2 at 2.50 and 2 at 3.15 Å). As2 has 6 Zn (2 at 2.46, 2 at 2.49 and 2 at 3.15 Å). As3 has 6 Zn (2 at 2.53, 2 at 2.57 and 2 at 2.89 Å). The shortest Zn–Zn distance is 3.33 Å.", "Formation energy: −0.196 eV per atom, from hcp Zn (space group P6_3/mmc) and grey As (space group R-3m).", "Magnetism: no moments. No lower state came from starting with parallel spins.", "Band gap (BLYP): none, or under 0.05 eV, as the valence and conduction bands touch or nearly do. The density of states at the Fermi level, averaged over about 0.1 eV, is under 0.02 per eV per atom."]}, "run_times": {"this_calculation": ["The learned potential PET-MAD, first guess at the structure, which DFT may not use (40 atoms): 9 s on 4 vCPUs (AMD EPYC).", "BLYP single point, 2 runs (40 atoms): 35 s (36 k-points, light settings) and 87 s (18 k-points, spin-polarised) on 4 vCPUs (AMD EPYC).", "BLYP single point, 2 runs (40 atoms, 36 k-points, spin-polarised, light settings): 24 to 35 s each on 16 vCPUs (AMD EPYC).", "BLYP relaxation, 3 runs (40 atoms): from 47 s (96 k-points, 2 steps) to 2.3 min (64 k-points, 8 steps) on 16 vCPUs, summing to 4.5 min.", "BLYP single point with band energies, 3 runs (40 atoms, 64 k-points): from 21 s (bands at 10 k-points) to 76 s (bands at 39 k-points) on 16 vCPUs, summing to 2.2 min.", "Together these used 2.2 vCPU-hours."]}}